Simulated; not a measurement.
{"what": "The least recoil energy that knocks CuN off a surface, as in sputtering and in the ion step of plasma atomic layer etching", "surface": "bare Cu(111), then modified (added N: 1 in the cell, or 1.5 per nm²)", "kick": "It's given to the group CuN, led by its Cu, with ligands that it shared with its neighbours, along the outward normal. All its atoms get the same velocity, whereas a real collision usually hits one. Of a recoil of the Cu alone, only 82% would be the motion of the group as a whole, so its threshold could be quite different.", "series": "Other records change the material, its ending, the modifier, its coverage, the kicked atoms or the angle.", "method": "Born–Oppenheimer molecular dynamics in plane-wave PAW DFT, with r²SCAN in VASP, a cutoff of 400 eV and no dipole correction. It has a shifted 2×2 mesh, Gaussian smearing of 0.2 eV, whose free energy it follows, and the PAW files Cu and N.", "search": "The kicked atoms are given one common velocity, and the rest start still, at 0 K. Velocity Verlet moves them on VASP's forces, with no thermostat and a time step that keeps each move under about 0.1 Å. As bonds stretch, the electrons are solved again from spin-polarised starts, and a lower state is taken. A trial near the threshold then goes back to about where that state became the lower. The energy that it still gains is added to the outward motion of the kicked atoms and their ligands. A trial ends once the leading atom has turned back, or has come clear, with whatever it carries, by 2.5 Å more than the covalent radii's sum and at least 4 Å, or by 0.8 Å less once it's over the whole slab and pulled by under 0.2 eV/Å. One that does neither in 1.6 ps or 700 steps, or that nears the slab's next image, counts as not leaving. One that is clear counts as leaving if it has energy to spare. That is its kinetic energy along the normal, less the binding that remains and the numerical drift of the total energy, of which a hot molecule, or one with atoms that weren't kicked, is charged only its rise's share. The binding comes from the slab and the fragment calculated apart, each neutral and as it stands. Kicks are tried until one that takes it off and one that doesn't lie within 6%. That assumes that a stronger kick never does less, which can fail where the atom runs into others or can take them with it. Where that seemed likely, a weaker kick was tried too.", "limits": "This is one site and one direction, and counts only the first flight. What leaves is taken to be neutral, and the electrons stay in their lowest state that was found. Their total spin is free to change, which a real flight may be too quick for, and would then cost more. There are no vibrations, which would spread the threshold, and no spin–orbit coupling, which would lower it for a heavy open-shell atom. It isn't the ion energy at which sputtering begins, since an ion passes on only part of its energy, and that has to be turned outwards.", "check_against_measurements": "Three thresholds in r²SCAN were checked against electron-beam damage. A threshold's largest part is the energy to free an atom, which was checked by 24 elements' cohesive energies, without zero-point or spin–orbit terms. In r²SCAN those are a mean of 0.36 eV (6%) off, and the differences between elements 0.51 eV (25%), of which 94% have the right sign. The three thresholds meet the marks that were set beforehand, but those differences miss theirs, of 20%, so a comparison between elemental solids is rough. Cu's own cohesive energy is 3.86 eV, 10.7% over the measured one (Kittel, 2005). Its bonds to other elements weren't checked.", "slab": "Cu₆₀N, over 66 Å². The slab was cut from the bulk crystal, with 5 atomic layers. The lowest 2 are held at the bulk's places. The modified layer is the lowest, in r²SCAN+rVV10 in our DFT code, of those that learned potentials proposed after 5,487 trial structures. A plasma leaves a layer that is less ordered, and often thicker. Its lattice is r²SCAN+rVV10's, from our DFT code. Its free atoms were relaxed in r²SCAN in VASP, to a largest force of 0.04 eV/Å.", "threshold_in_r²SCAN": {"eV": 6.38, "between_eV": [6.212, 6.554], "found": "as the middle of those two kicks, to within 2.7%", "the_Cu_leaves_just_above_it_as": "Cu"}, "the_kicked_atoms": {"about": "In r²SCAN, before the kick. Bonds are judged by distance, up to 1.25 times the covalent radii's sum, but none is counted between a compound's cations, and only one for an H on a non-metal. Bader's charges scatter by about 0.1 e between like atoms.", "kicked_mass_Da": 77.6, "depth_of_the_Cu_under_the_highest_atom_Å": 1.0, "bonds_to_the_rest_Å": {"Cu–Cu": [2.48, 2.48, 2.54, 2.54, 2.54, 2.59, 2.59, 2.66, 2.66], "N–Cu": [1.82, 1.82]}, "bonds_within_the_group_Å": {"Cu–N": [1.83]}, "Bader_charges_e": {"the_kicked_Cu": 0.22, "the_whole_group": -0.69, "mean_of_the_atoms_that_hold_it": {"Cu": 0.06}}}, "frozen_removal_energy": {"about": "The energy to take the kicked atoms far away with every atom frozen, theirs and the slab's, as single points on the r²SCAN structure. The slab and the free atoms are each neutral, and each the lowest that a few starting spins led to. The other methods start from r²SCAN's electronic states, and only rVV10 has long-range dispersion. Nothing relaxes, so it's more than a desorption energy.", "eV": {"r²SCAN": 5.9, "r²SCAN+rVV10": 6.26, "PBEsol": 6.48, "RPBE": 4.45}, "the_methods": "agree that it costs energy", "spread_eV": 2.03, "spread_%_of_r²SCAN's": 34.4, "moments_in_r²SCAN_μB": {"free CuN": 2, "the slab that is left": 0.0}}, "trials_in_r²SCAN": [{"kick_eV": 5.581, "outcome": "the Cu turned back", "after_fs": 196, "steps_calculated": 78, "highest_rise_of_the_group's_centre_Å": 3.18, "drift_of_the_total_energy_%_of_the_kick": 0.1}, {"kick_eV": 6.212, "outcome": "the Cu turned back", "after_fs": 239, "steps_calculated": 89, "highest_rise_of_the_group's_centre_Å": 3.59, "gained_by_changes_of_spin_state_eV": 0.02, "drift_of_the_total_energy_%_of_the_kick": 0.4}, {"kick_eV": 6.554, "outcome": "Cu leaves", "kicked_atoms_that_the_Cu_left_behind": ["N"], "after_fs": 187, "steps_calculated": 75, "highest_rise_of_the_group's_centre_Å": 3.88, "kinetic_energy_along_the_normal_eV": 0.51, "binding_that_remains_eV": 0.11, "spare_eV": 0.36, "gained_by_changes_of_spin_state_eV": 0.03, "drift_of_the_total_energy_%_of_the_kick": 0.6}, {"kick_eV": 6.914, "outcome": "Cu leaves", "kicked_atoms_that_the_Cu_left_behind": ["N"], "after_fs": 176, "steps_calculated": 72, "highest_rise_of_the_group's_centre_Å": 3.95, "kinetic_energy_along_the_normal_eV": 0.77, "binding_that_remains_eV": 0.09, "spare_eV": 0.67, "gained_by_changes_of_spin_state_eV": 0.03, "drift_of_the_total_energy_%_of_the_kick": 0.2}, {"kick_eV": 7.695, "outcome": "Cu leaves", "kicked_atoms_that_the_Cu_left_behind": ["N"], "after_fs": 165, "steps_calculated": 94, "highest_rise_of_the_group's_centre_Å": 4.08, "kinetic_energy_along_the_normal_eV": 1.05, "binding_that_remains_eV": 0.1, "spare_eV": 0.92, "gained_by_changes_of_spin_state_eV": 0.01, "drift_of_the_total_energy_%_of_the_kick": 0.3}, {"kick_eV": 8.118, "outcome": "Cu leaves", "kicked_atoms_that_the_Cu_left_behind": ["N"], "after_fs": 181, "steps_calculated": 92, "highest_rise_of_the_group's_centre_Å": 4.44, "kinetic_energy_along_the_normal_eV": 0.87, "binding_that_remains_eV": 0.11, "spare_eV": 0.72, "drift_of_the_total_energy_%_of_the_kick": 0.5}, {"kick_eV": 8.564, "outcome": "CuN leaves", "after_fs": 237, "steps_calculated": 110, "highest_rise_of_the_group's_centre_Å": 5.29, "kinetic_energy_along_the_normal_eV": 0.46, "binding_that_remains_eV": 0.09, "spare_eV": 0.34, "gained_by_changes_of_spin_state_eV": 0.02, "drift_of_the_total_energy_%_of_the_kick": 0.7}], "the_slowest_flight_that_left": {"about": "In r²SCAN, after the kick of 6.554 eV. The rise, the kinetic energy and the pull are along the normal, for the centre of mass of the kicked atoms with any ligands that hung on them, less any that have broken away. Their moment is that within the PAW spheres, which hold only part of it.", "columns": ["fs", "rise_Å", "kinetic_energy_eV", "the_cell's_potential_energy_eV", "pull_back_eV_per_Å", "moment_μB"], "rows": [[14.19, 0.55, 5.42, 0.94, 3.07, 0.0], [28.02, 1.02, 3.84, 1.53, 3.62, 0.0], [47.75, 1.56, 2.51, 2.2, -1.06, 0.0], [64.15, 2.01, 3.38, 2.62, 0.95, 0.0], [85.52, 2.55, 1.91, 3.69, 2.88, 0.65], [110.78, 3.0, 0.85, 4.56, 1.19, 0.45], [150.08, 3.53, 0.56, 5.43, 1.28, 0.28]], "hardest_pull_eV_per_Å": 3.68, "at_a_rise_of_Å": 1.09, "as_Cu_comes_clear": {"angle_from_the_normal_deg": 35, "kinetic_energy_of_its_sideways_motion_eV": 0.25, "kinetic_energy_of_the_slab_eV": 0.23, "largest_move_of_an_atom_of_the_slab_Å": 0.54}}, "tests_of_the_method": {"The frozen removal energy in r²SCAN on a shifted 4×4 mesh": {"eV": 5.99, "difference_eV": 0.09, "difference_%": 1.5}}, "structure": {"about": "In Å, with atoms counted from 0.", "cell": [[8.721, 0.0, 0.0], [-4.36, 7.553, 0.0], [0.0, 0.0, 23.2]], "symbols": ["Cu", "Cu", "Cu", "Cu", "Cu", "Cu", "Cu", "Cu", "Cu", "Cu", "Cu", "Cu", "Cu", "Cu", "Cu", "Cu", "Cu", "Cu", "Cu", "Cu", "Cu", "Cu", "Cu", "Cu", "Cu", "Cu", "Cu", "Cu", "Cu", "Cu", "Cu", "Cu", "Cu", "Cu", "Cu", "Cu", "Cu", "Cu", "Cu", "Cu", "Cu", "Cu", "Cu", "Cu", "Cu", "Cu", "Cu", "Cu", "Cu", "Cu", "Cu", "Cu", "Cu", "Cu", "Cu", "Cu", "Cu", "Cu", "Cu", "Cu", "N"], "positions": [[-1.454, 2.518, 2.0], [-1.454, 5.035, 2.0], [-3.634, 6.294, 2.0], [0.727, 1.259, 2.0], [0.727, 3.776, 2.0], [2.907, 0.0, 2.0], [2.907, 2.518, 2.0], [2.907, 5.035, 2.0], [0.727, 6.294, 2.0], [5.087, 1.259, 2.0], [5.087, 3.776, 2.0], [7.267, 0.0, 2.0], [-0.727, 1.259, 4.056], [-0.727, 3.776, 4.056], [-2.907, 5.035, 4.056], [1.454, 0.0, 4.056], [1.454, 2.518, 4.056], [-0.727, 6.294, 4.056], [3.634, 1.259, 4.056], [3.634, 3.776, 4.056], [1.454, 5.035, 4.056], [5.814, 0.0, 4.056], [5.814, 2.518, 4.056], [3.634, 6.294, 4.056], [-0.001, 0.0, 6.102], [-0.007, 2.518, 6.106], [-2.186, 3.769, 6.112], [-2.179, 6.296, 6.103], [2.183, 1.259, 6.111], [0.0, 5.034, 6.102], [4.359, 0.002, 6.111], [4.359, 2.514, 6.121], [2.184, 3.769, 6.114], [2.184, 6.288, 6.106], [6.533, 1.259, 6.114], [4.357, 5.027, 6.112], [-3.64, 6.286, 8.142], [0.73, 1.265, 8.155], [-1.462, 2.513, 8.201], [-1.457, 5.026, 8.142], [2.912, 0.009, 8.184], [0.73, 3.775, 8.16], [0.73, 6.299, 8.155], [5.083, 1.263, 8.209], [2.913, 2.516, 8.21], [2.908, 5.025, 8.202], [7.265, 0.003, 8.16], [5.082, 3.768, 8.206], [-2.899, 5.049, 10.208], [1.435, -0.017, 10.183], [-0.709, 1.254, 10.22], [-0.707, 3.777, 10.214], [-0.732, 6.269, 10.183], [1.436, 2.519, 10.224], [1.44, 5.048, 10.22], [5.824, -0.014, 10.224], [3.592, 1.187, 10.327], [3.591, 3.846, 10.344], [3.625, 6.311, 10.214], [5.896, 2.515, 10.343], [4.358, 2.512, 11.323]], "held_atoms": [0, 1, 2, 3, 4, 5, 6, 7, 8, 9, 10, 11, 12, 13, 14, 15, 16, 17, 18, 19, 20, 21, 22, 23], "kicked_atoms": [56, 60], "direction_of_the_kick": [0, 0, 1], "moves_of_over_0.2_Å_by_the_end_of_the_trial_at_6.554_eV": {"Cu 56": [0.46, 0.8, 4.77], "Cu 57": [0.01, -0.21, 0.28], "Cu 59": [-0.19, -0.1, 0.29], "N 60": [-0.26, -0.45, -0.13]}}, "run_times": ["r²SCAN relaxation in VASP (61 atoms): 1,887 s on 32 vCPUs (AMD EPYC).", "single point in VASP (r²SCAN), 9 runs (59 to 61 atoms): 199 to 1,567 s each on 32 vCPUs (AMD EPYC, Intel Xeon).", "single points of a free atom or molecule in VASP, in several spin states (r²SCAN), 3 runs (1 to 2 atoms): 79 to 174 s each on 16 vCPUs (AMD EPYC).", "a leg of a r²SCAN trajectory in VASP, 18 runs (61 atoms): 1,804 to 12,552 s each on 32 vCPUs (AMD EPYC, Intel Xeon).", "single points in VASP (r²SCAN, r²SCAN+rVV10, PBEsol, RPBE), 2 runs (59 to 61 atoms): 247 to 505 s each on 32 vCPUs (AMD EPYC).", "single points of a free atom or molecule in VASP, in several spin states (r²SCAN, r²SCAN+rVV10, PBEsol, RPBE) (2 atoms): 310 s on 16 vCPUs (AMD EPYC).", "r²SCAN single point in VASP, with Bader's charges by critic2 (61 atoms): 496 s on 32 vCPUs (Intel Xeon)."]}